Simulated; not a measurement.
{"formula": "TlBr", "space_group": "Pm-3m", "property": "the optical frequencies, with the atoms that move in each", "method": {"name": "lattice dynamics at Γ, starting from the crystal as relaxed in r²SCANh", "program": "our DFT code", "run_in": "r²SCANh", "as_run": ["Our DFT code calculated the vibrations at Γ by perturbation theory in r²SCANh, for the relaxed crystal."], "in_general": "The harmonic frequencies at the zone centre of the primitive cell are calculated in the ground state's own method and magnetic order, for a metal or an insulator. They leave out the longitudinal shift, anharmonicity and the rest of the zone, so they can't show that a crystal is stable. Against 15 or more crystals' measurements, r²SCAN's and HSE06's highest frequency was typically 2 or 3% off, more if soft. Our DFT code gives the force constants, or VASP the forces on displaced atoms, from which our own scripts take them. The scripts impose the crystal's symmetry and the acoustic sum rule, and find the modes."}, "notes": ["Our DFT code calculated the vibrations at Γ by perturbation theory in r²SCANh, for the relaxed crystal."], "values": {"lowest_optical_vibration_at_Γ_in_cm⁻¹": 33, "highest_vibration_at_Γ_without_the_longitudinal_shift_in_cm⁻¹": 33}, "structure": {"cell": {"a": 3.997}, "sites": [["Tl", "1a", 0, 0, 0], ["Br", "1b", 0.5, 0.5, 0.5]], "relaxed_in": "r²SCANh", "starting_structure": "a measured one from the Crystallography Open Database"}, "notes_on_the_results": {"notes": ["Optical vibrations at Γ in cm⁻¹: 33 (×3). Its kinetic energy is 72% Br and 28% Tl. In a polar crystal these are the transverse frequencies.", "Each element's frequency in cm⁻¹, if one of its atoms moved in every primitive cell, all in step, with the other atoms held, as a root mean square over sites and directions: Tl 17 and Br 28. That leaves out the forces between an atom and its own copies, the nearest 4.0 Å away, so an atom that moved alone could be far faster. The root mean square of all the frequencies at Γ, with the three acoustic ones as zero, is 23 cm⁻¹."]}, "run_times": {"this_calculation": ["Our DFT code, r²SCANh DFPT Γ-point phonons with their ground state (2 atoms, 256 k-points): 32 s on 16 vCPUs (Intel Xeon)."]}}